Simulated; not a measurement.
{"formula": "Fe2RhI8", "space_group": "Cm", "property": "Bader charges", "method": {"name": "r²SCAN+U+rVV10 (U = 2.5 eV on Fe), with Bader's analysis of the density", "program": "our DFT code", "known_error": "In our tests on over 100 crystals, our DFT code's and VASP's mean charges of an element differed by 0.01 e in the median, and by about 0.3 e at most, in perchlorates, where our DFT code's match a calculation with all the electrons."}, "notes": ["Sites are numbered by element in the order of the structure's list, and are given only where an element's atoms differ by 0.05 e or more.", "A Bader charge is not an oxidation state: in a salt it's usually smaller, and in an alloy it also counts how the atoms share the space.", "Our own script averages the atoms' charges, and gives any maximum of the density on a bond between two like atoms of a non-metal or metalloid to those atoms.", "The values leave out spin–orbit coupling.", "The remaining notes are on the crystal's structure and ground state.", "In our tests on five chlorides and bromides, the gap in r²SCAN with a U was up to 1.5 eV too narrow.", "With spin–orbit coupling a gap in r²SCAN+U+rVV10 is usually too narrow, so it needn't be nearer the real one than the gap without.", "r²SCAN+U+rVV10 can choose the wrong magnetic order, or give one to a crystal that really has none.", "With a U, an order of the d orbitals can distort a crystal far more than it really does."], "caution": "The crystal's structure or ground state is in some doubt; see the notes after the results.", "values": {"mean_charges_e": {"Fe": 1.06, "Rh": 0.31, "I": -0.3}, "charges_of_unlike_sites_e": {"Fe1": 1.12, "Fe2": 1.0, "I1": -0.3, "I2": -0.51, "I3": -0.36, "I4": -0.24, "I5": -0.23, "I6": -0.28}, "mean_basin_volumes_Å3": {"Fe": 14.8, "Rh": 16.6, "I": 44.1}}, "structure": {"cell": {"a": 14.37, "b": 8.217, "c": 6.769, "beta": 90.16}, "sites": [["Fe", "2a", 0, 0, 0], ["Fe", "2a", 0.327, 0, 0.8354], ["Rh", "2a", 0.1576, 0, 0.415], ["I", "2a", 0.3214, 0, 0.2244], ["I", "2a", 0.4995, 0, 0.7421], ["I", "2a", 0.8302, 0, 0.0853], ["I", "2a", 0.9947, 0, 0.6161], ["I", "4b", 0.0874, 0.2353, 0.1767], ["I", "4b", 0.2297, 0.2314, 0.6487]], "relaxed_in": "r²SCAN+U+rVV10 (U = 2.5 eV on Fe)", "starting_structure": "a calculated one from the Alexandria database"}, "ground_state": {"method": "r²SCAN+U+rVV10", "program": "our DFT code", "energy_above_hull_meV_per_atom": 102, "magnetic_order": "antiferromagnetic"}, "notes_on_the_results": {"notes": ["The remaining notes are on the crystal's structure and ground state.", "The crystal's relaxation began in space group C2/m with 11 atoms in the primitive cell, and didn't keep that symmetry.", "The ground state's band edges weren't searched for again with spin–orbit coupling, so its gap with that may be too wide."]}, "run_times": {"this_property": ["Our DFT code, r²SCAN+U+rVV10 single point with Bader charges (22 atoms, 48 k-points, spin-polarised): 4.2 min on 16 vCPUs (Intel Xeon)."]}}